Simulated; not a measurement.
{"formula": "TiMo2Ga", "space_group": "Ama2", "property": "electric field gradients and quadrupole couplings", "method": {"name": "r²SCAN", "program": "dft", "known_error": "In our tests on 74 crystals, 83 quadrupole couplings of various elements lay typically 10% from the measured ones, and within 25% four times in five, though small ones can be far off."}, "notes": ["The gradients are for atoms at rest. Vzz is the tensor's principal value of largest size. A coupling is the size of eQVzz/h, for the isotope's tabulated quadrupole moment Q (Stone, IAEA, INDC(NDS)-0833, 2021). A site's number counts its element's sites in the structure's order."], "caution": "Some of these results are doubtful; see the notes after them.", "structure": {"cell": {"a": 4.992, "b": 6.955, "c": 7.036}, "sites": [["Ti", "4b", 0.25, 0.1298, 0], ["Mo", "4a", 0, 0, 0.3861], ["Mo", "4b", 0.25, 0.3717, 0.2536], ["Ga", "4b", 0.25, 0.2526, 0.6305]], "relaxed_in": "r²SCAN", "starting_structure": "a calculated one from the Open Quantum Materials Database"}, "values": {"sites": {"Ti": {"Vzz_1e21_V_per_m2": 0.49, "asymmetry": 0.49, "isotope": "49Ti", "quadrupole_coupling_size_MHz": 2.92, "highest_NQR_line_MHz": 0.61}, "Mo1": {"Vzz_1e21_V_per_m2": 8.1, "asymmetry": 0.29, "isotope": "95Mo", "quadrupole_coupling_size_MHz": 4.31, "highest_NQR_line_MHz": 1.27}, "Mo2": {"Vzz_1e21_V_per_m2": 14.9, "asymmetry": 0.05, "isotope": "95Mo", "quadrupole_coupling_size_MHz": 7.94, "highest_NQR_line_MHz": 2.38}, "Ga": {"Vzz_1e21_V_per_m2": -0.49, "asymmetry": 0.23, "Vzz_axis": "along its bonds to Mo and Ti", "isotope": "69Ga", "quadrupole_coupling_size_MHz": 2.02, "highest_NQR_line_MHz": 1.02}}}, "ground_state": {"method": "r²SCAN", "program": "dft", "energy_above_hull_meV_per_atom": 48, "magnetic_order": "none"}, "notes_on_the_results": {"notes": ["By Löwdin's projections, Ga's p orbital along the axis of Vzz holds 0.88 electrons, and the two across it 0.88 each on average. These counts move charge from anions to cations, so they compare only between sites with like neighbours, and to about 0.03 electron. In our tests an imbalance of under 0.2 electron followed the gradient poorly.", "At Ti, Mo1 and Mo2, a coarser mesh of k-points may change the gradient by up to a quarter, or by 0.04 × 10²¹ V/m² where it is small."]}, "run_times": {"this_property": ["r²SCAN single point with electric field gradients, 2 runs (8 atoms): 16 s (1,458 k-points) and 47 s (3,240 k-points) on 16 vCPUs (AMD EPYC).", "r²SCAN single point (8 atoms, 700 k-points): 58 s on 4 vCPUs (AMD EPYC).", "Together these used 21 vCPU-minutes."]}}